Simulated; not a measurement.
{"formula": "PdPb2", "space_group": "I4/mcm", "property": "relaxed structure and ground state", "method": {"name": "PBE0", "program": "dft", "in_general": "The crystal is relaxed with density functional theory in a plane-wave PAW code, using PBE0, a hybrid functional with a quarter of exact exchange, with spin. DFT starts from a learned potential's guess (PET-MAD or PET-OMat) where that lies near the starting structure, and from the starting structure too where the guess goes far. A few collinear magnetic orders are tried wherever a moment survives, and the relaxation keeps the starting symmetry unless such an order lowers it. All this is at 0 K, for perfectly ordered crystals, without zero-point energy, spin–orbit coupling, a Hubbard U or long-range dispersion forces. Here r²SCAN relaxes each crystal first and searches its magnetic orders. PBE0 then relaxes it again on a coarser k-mesh, and its energy is corrected to the usual mesh by the change that r²SCAN shows between the two. In HSE06, where we tested it, that leaves an error of about 2 meV per atom in an insulator, and up to 20 in a metal. Where both functionals give a crystal no moments and a gap of over 0.15 eV, and r²SCAN shows that the coarser mesh displaces its structure, that is corrected in the same way."}, "notes": ["PBE0 began from r²SCAN's result, and ran on a coarser k-mesh. Its energy is corrected to the usual mesh by the change that r²SCAN shows between the two, which in a metal leaves it uncertain by 5 to 20 meV per atom."], "values": {"volume_Å3_per_atom": 23.47, "density_g_per_cm3": 12.28, "formation_energy_eV_per_atom": -0.308, "band_gap_eV": 0.0, "magnetic_order": "none"}, "structure": {"cell": {"a": 6.859, "c": 5.985}, "sites": [["Pd", "4a", 0, 0, 0.25], ["Pb", "8h", 0.163, 0.663, 0]], "relaxed_in": "PBE0", "starting_structure": "a measured one from the Crystallography Open Database", "before_relaxation": {"space_group": "I4/mcm", "cell": {"a": 6.865, "c": 5.844}, "sites": [["Pd", "4a", 0, 0, 0.25], ["Pb", "8h", 0.1636, 0.6636, 0]]}}, "measured": ["Measured at an unlisted temperature: a = 6.865 Å and c = 5.844 Å (Havinga et al., Journal of the Less-Common Metals 27, 169, 1972; COD 1524520). The relaxed volume is 2.2% larger. In the measured cell, the relaxed fractional coordinates put every atom within 0.01 Å of its measured place."], "notes_on_the_results": {"notes": ["Relaxed PdPb₂: space group I4/mcm, 6 atoms in the primitive cell, 23.47 Å³ per atom, 12.28 g/cm³", "Neighbours: Pd has 8 Pb at 2.97 Å and 2 Pd at 2.99 Å. Pb has 4 Pd at 2.97 Å and 11 Pb at 3.16 to 3.74 Å.", "Formation energy: −0.308 eV per atom, from fcc Pd (space group Fm-3m, ferromagnetic in the lowest state that our search found in PBE0, unlike the real metal) and fcc Pb (space group Fm-3m).", "Magnetism: no moments. No lower state with moments came from a search in r²SCAN, or from a start with high spins in PBE0.", "r²SCAN had relaxed the crystal to 23.63 Å³ per atom.", "Band gap (PBE0): none, so it is a metal."]}, "run_times": {"this_calculation": ["r²SCAN single point, 12 runs: from 4 s (6 atoms, 5×5×5 k-mesh) to 16 s (12 atoms, 108 k-points, spin-polarised, light settings) on 4 vCPUs (AMD EPYC), summing to 2.1 min.", "r²SCAN single point (12 atoms, 108 k-points, spin-polarised, light settings): 13 s on 16 vCPUs (AMD EPYC).", "r²SCAN relaxation (6 atoms, 256 k-points, 4 steps): 11 s on 4 vCPUs (AMD EPYC).", "PBE0 single point, 3 runs (6 atoms, 5×5×5 k-mesh): from 42 s to 2.1 min (spin-polarised) on 16 vCPUs, summing to 3.6 min.", "PBE0 relaxation (6 atoms, 5×5×5 k-mesh, 4 steps): 2.7 min on 16 vCPUs (Intel Xeon).", "Together these used 1.9 vCPU-hours."]}}